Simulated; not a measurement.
{"formula": "La6Al2N", "space_group": "Fm-3m", "property": "Bader charges", "method": {"name": "r²SCAN, with Bader's analysis of the density", "program": "our DFT code", "known_error": "In our tests on over 100 crystals, our DFT code's and VASP's mean charges of an element differed by 0.01 e in the median, and by about 0.3 e at most, in perchlorates, where our DFT code's match a calculation with all the electrons."}, "notes": ["A Bader charge is not an oxidation state: in a salt it's usually smaller, and in an alloy it also counts how the atoms share the space.", "Our own script averages the atoms' charges, and gives any maximum of the density on a bond between two like atoms of a non-metal or metalloid to those atoms.", "Electrons between the atoms, as in an electride, count as an atom's unless the density has a maximum there."], "caution": "The crystal's structure or ground state is in some doubt; see the notes after the results.", "structure": {"cell": {"a": 10.127}, "sites": [["La", "24e", 0.2443, 0, 0], ["Al", "8c", 0.25, 0.25, 0.25], ["N", "4a", 0, 0, 0]], "relaxed_in": "r²SCAN", "starting_structure": "a calculated one from the Alexandria database"}, "values": {"mean_charges_e": {"La": 0.89, "Al": -1.71, "N": -1.79}, "mean_basin_volumes_Å3": {"La": 27.7, "Al": 39.3, "N": 13.1}, "electrons_outside_the_atoms_per_formula_unit": 0.14}, "ground_state": {"method": "r²SCAN", "program": "our DFT code", "energy_above_hull_meV_per_atom": 80, "magnetic_order": "ferromagnetic", "kind_of_order_is_decided_in_this_method": false}, "notes_on_the_results": {"notes": ["The density has maxima away from the nuclei, whose 0.14 electrons per formula unit belong to no atom.", "The remaining notes are on the crystal's structure and ground state.", "The magnetic order is undecided, since a rougher run with opposed spins, which are slight within the atomic spheres, ended near or below parallel spins and wasn't followed up. DFT often gives a metal weak moments that the real one lacks, so this one's may not be real."]}, "run_times": {"this_property": ["Our DFT code, r²SCAN single point with Bader charges (9 atoms, 7×7×7 k-mesh, spin-polarised): 4.6 min on 4 vCPUs (Intel Xeon)."]}}